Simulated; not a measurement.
{"formula": "Sr2Bi2O5", "space_group": "Pnma", "property": "relaxed structure and ground state", "method": {"name": "r²SCAN+D4", "program": "dft", "in_general": "The crystal is relaxed with density functional theory in a plane-wave PAW code, using r²SCAN+D4, with spin. That is r²SCAN, a meta-GGA functional, with the D4 correction for dispersion forces. DFT starts from a learned potential's guess (PET-MAD or PET-OMat) where that lies near the starting structure, and from the starting structure too where the guess goes far. A few collinear magnetic orders are tried wherever a moment survives, and the relaxation keeps the starting symmetry unless such an order lowers it. All this is at 0 K, for perfectly ordered crystals, without zero-point energy, spin–orbit coupling or a Hubbard U. D4 adds an attraction between pairs of atoms, whose strength goes by their elements, their numbers of neighbours and their estimated charges, and a term for triples. For many elements the pairs' strength can change abruptly with the number of neighbours, which put steps of up to 40 meV per atom in the energies of their measured crystals as we scaled the cells. Such steps turned up with Be, Na, Mg, K, Ca, Cr, Mn, Fe, Co, Ni, Rb, Sr, Tc, Ru, Pd, In, Sn, Cs, Ba, Eu, Re, Os, Tl and Pb, though seldom with some of them. Smaller ones, of up to about 7 meV per atom, also turned up with some of the other elements, most often Mo and W.", "caveats": ["Spin–orbit coupling, which is left out, may narrow this gap. In our tests on 266 insulators with bismuth, pooled over methods from PBE and r²SCAN to hybrids and G₀W₀, it took 0.45 eV off the gap in the median, and up to 1.7.", "It has also been described in Cmcm. This is the ordered structure in its subgroup Pnma."]}, "notes": ["The dispersion term of r²SCAN+D4 can change abruptly with an atom's number of neighbours. As we scaled measured crystals' cells, this put steps of up to 14 meV per atom in the energies of some with Sr. We didn't check this crystal or its elements' references for such a step. One could make its cell and energy wrong."], "structure": {"cell": {"a": 14.287, "b": 6.171, "c": 7.638}, "sites": [["Sr", "4c", 0.0534, 0.25, 0.1232], ["Sr", "4c", 0.0658, 0.25, 0.6267], ["Bi", "4c", 0.3079, 0.25, 0.368], ["Bi", "4c", 0.315, 0.25, 0.8846], ["O", "4c", 0.2569, 0.25, 0.6282], ["O", "8d", 0.0869, 0.5099, 0.3674], ["O", "8d", 0.0933, 0.5108, 0.8819]], "relaxed_in": "r²SCAN+D4", "starting_structure": "a calculated one from the Materials Project", "before_relaxation": {"space_group": "Pnma", "cell": {"a": 14.326, "b": 6.208, "c": 7.675}, "sites": [["Sr", "4c", 0.0527, 0.25, 0.123], ["Sr", "4c", 0.0654, 0.25, 0.6266], ["Bi", "4c", 0.3068, 0.25, 0.3675], ["Bi", "4c", 0.314, 0.25, 0.884], ["O", "4c", 0.2551, 0.25, 0.6278], ["O", "8d", 0.0874, 0.5091, 0.3671], ["O", "8d", 0.0938, 0.5101, 0.882]]}}, "values": {"volume_Å3_per_atom": 18.7, "density_g_per_cm3": 6.64, "formation_energy_eV_per_atom": -2.165, "band_gap_eV": 2.66, "least_direct_gap_eV": 2.71, "magnetic_order": "none"}, "notes_on_the_results": {"notes": ["Relaxed Sr₂Bi₂O₅: space group Pnma, 36 atoms in the primitive cell, 18.70 Å³ per atom, 6.64 g/cm³", "Neighbours: Sr1 has 6 O (4 at 2.51 and 2 at 2.56 Å) [distorted SrO₆ trigonal prism]. Sr2 has 7 O at 2.56 to 2.73 Å. Bi1 and Bi2 have 3 O at 2.04 to 2.13 Å [BiO₃ trigonal pyramid]. O1 has 2 Bi at 2.12 and 2.13 Å (137° apart) and 1 Sr at 2.73 Å. O2 and O3 have 1 Bi at 2.04 to 2.05 Å and 3 Sr at 2.51 to 2.64 Å. The shortest Sr–Bi distance is 3.51 Å, Bi–Bi 3.55 Å and Sr–Sr 3.80 Å.", "Formation energy: −2.165 eV per atom, from fcc Sr (space group Fm-3m, ferromagnetic in r²SCAN+D4, unlike the real metal; the moments lower it by about 8 meV per atom), rhombohedral Bi (space group R-3m) and O₂ molecules.", "Magnetism: no moments survive from a start with parallel spins.", "Band gap (r²SCAN+D4): 2.66 eV, indirect, from Γ to a point near k = (0, 0.27, 0). At their nearest, the two edges' k-points lie 0.28 Å⁻¹ apart. The least direct gap is 2.71 eV, at a point near k = (0, 0.2, 0). Spin–orbit coupling, which is left out, may narrow this gap. In our tests on 266 insulators with bismuth, pooled over methods from PBE and r²SCAN to hybrids and G₀W₀, it took 0.45 eV off the gap in the median, and up to 1.7. Here k is in the reciprocal axes of the conventional cell."]}, "run_times": {"this_calculation": ["The learned potential PET-MAD, first guess at the structure, which DFT may not use (36 atoms): 17 s on 4 vCPUs (Intel Xeon).", "r²SCAN+D4 single point, 2 runs (36 atoms): 12 s (18 k-points, spin-polarised) and 12 s (60 k-points) on 16 vCPUs (AMD EPYC).", "r²SCAN+D4 relaxation (36 atoms, 18 k-points, 5 steps): 20 s on 16 vCPUs (AMD EPYC).", "r²SCAN+D4 single point with band energies, 3 runs (36 atoms, 18 k-points): from 34 s (bands at 36 k-points) to 70 s (bands at 18 k-points) on 16 vCPUs, summing to 2.5 min.", "Together these used 53 vCPU-minutes."]}}